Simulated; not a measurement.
{"material": "amorphous La₀.₆Mg₀.₄O₁.₃ on GaN", "family": "amorphous insulators on GaN and silicon carbide", "design": {"channel": "GaN", "host": "La", "guest": "Mg", "share": 0.4, "nitrogen": 0}, "what": "band alignment of amorphous La₀.₆Mg₀.₄O₁.₃ on GaN(0001)", "method": "The line-up is the mean of 10 stacks in r²SCAN, and the insulator's edges are the median of 6 vibrating cells in dielectric-dependent PBE0. All were quenched with the learned potential PET-MAD. The channel's edges are HSE06's, with spin–orbit coupling. The code is our DFT code, but for the channel's lattice and spin–orbit shift and the permittivity, which are VASP's. The interfaces are abrupt, with no interlayer. A stack has a gap if r²SCAN gives it over 0.3 eV at its one k-point. The others are averaged in, and the barriers are unsound if they are the majority. The optical permittivity is from r²SCAN in VASP.", "check_against_measurements": {"summary": "Barriers for holes were compared with 18 photoemission values from three groups, mostly of simple oxides on GaN. A change of insulator within one group's values was 0.63 eV off, against 1.03 eV for predicting no change, but among the metal oxides alone it was hardly better than predicting no change. Barriers for electrons failed the same check (1.6 eV off, no better than no change), and oxynitrides, the interface's own dipole and the other properties are unchecked.", "properties": {"barrier for holes": {"bar": "missed, with an error in a change of 0.63 eV, where 0.5 was allowed and predicting no change gives 1.03", "least_change_taken_as_resolved": "0.65 eV"}}, "failed": {"barrier for electrons": "an error in a change of 1.63 eV, against a bar of 0.50 and 1.60 for predicting no change"}}, "known_limit": "Against 12 measured cases on GaN and SiC, ten of this method's conduction edges were within about 0.8 eV, as often high as low. MgO's was about 3 eV too low, and that of an oxide of Al and Ti 1.5 eV too high. So a change in the barrier for electrons between insulators was no better than predicting none.", "caveats": ["By our own rule, a cell is partly crystallised if its cations' strongest Bragg peak is over half a perfect crystal's. Glassy ones have 0.15 to 0.4 of it, and some lie between.", "The hybrid's gaps of these glasses can miss those of real films by about 2 eV either way. Silica's is 9.9 eV against a measured 8.9 (Afanas'ev and Stesmans, 2000), and MgO's barriers on GaN are 2.3 eV for holes and 0.1 for electrons, against a measured 1.2 and 2.8 (Supardan and colleagues, 2019)."], "against_photoemission": "This very pair wasn't compared. In the check's La₂O₃ on GaN, the barrier for holes is 0.97 eV below one group's measured value. This design may miss by another amount.", "percent_of_stacks_with_a_gap": 100.0, "channel_gap_ev": 3.154, "values": {"electron_barrier_ev": 1.521, "hole_barrier_ev": 0.643, "insulator_gap_ev": 5.318, "density_g_cm3": 5.202, "optical_permittivity": 3.801}, "standard_errors_of_sampling": {"electron_barrier_ev": 0.171, "hole_barrier_ev": 0.149, "insulator_gap_ev": 0.063, "density_g_cm3": 0.05, "optical_permittivity": 0.028}, "partly_crystallised_but_counted_with_the_rest": {"stacks": "0 of 10", "cells_of_the_glass": "0 of 6"}, "definitions": "The barrier for holes is the channel's valence edge less the insulator's, and that for electrons is the insulator's conduction edge less the channel's. By our own rule, the glass's valence edge passes over one filled level for every 20 anions, which in oxides usually puts it 0.2 to 0.7 eV under the highest, and with nitrogen can put it further. Its conduction edge passes over up to as many empty levels that are spread over fewer than ten atoms.", "run_times": ["r²SCAN and HSE06 on the channel's crystal in our DFT code (4 atoms): 11 s on 16 vCPUs (Intel Xeon).", "melt, quench and vibrations of the glass with PET-MAD, 6 runs (99 atoms): 1,630 to 2,164 s each on 4 vCPUs (AMD EPYC).", "r²SCAN relaxation of the glass in our DFT code, 6 runs (99 atoms): 138 to 864 s each on 16 vCPUs (AMD EPYC, Intel Xeon).", "levels of the glass in our DFT code, once with HSE06 and twice with dielectric-dependent PBE0, 6 runs (99 atoms): 284 to 482 s each on 16 vCPUs (AMD EPYC, Intel Xeon).", "melt and quench of the insulator on the channel with PET-MAD, 10 runs (285 atoms): 633 to 2,396 s each on 16 vCPUs (AMD EPYC, Intel Xeon).", "r²SCAN relaxation of the stack in our DFT code, 10 runs (375 atoms): 370 to 866 s each on 16 vCPUs (AMD EPYC, Intel Xeon)."]}